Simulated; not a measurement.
{"material": "amorphous SiO₂/largely crystalline HfO₂ with an oxide layer of 50% Tb and 50% Zr", "family": "dipole layers between amorphous silica and largely crystalline hafnia", "design": {"dopant": "Zr", "codopant": "Tb", "share": 50}, "added_cations_1e14_per_cm2": {"Tb": 3.63, "Zr": 3.63}, "method": "Learned potentials made this structure. NEP89 quenched the two films, and PET-MAD relaxed them, and then, with every mass set to 25 u, melted the middle of the stack at 5000 K, held it at 3200 K for 4.5 ps, cooled it to 1400 K in 9 ps and then to 100 K, and relaxed it. r²SCAN in our DFT code at 500 eV (PAW, Γ point, dipole correction) then relaxed it for up to 12 steps, towards 0.12 eV/Å. Atoms tagged 0 stayed where the potentials put them, and those tagged 2 moved as one body. The undoped stacks' and crystalline oxides' values were calculated beforehand in our DFT code, with the same PAW files. A threshold shift is the vacuum step of a blank, which is the same stack with a layer of HfO₂, less this stack's. The learned potential is poor for open 4f shells, so it melted Y in place of Tb, and only the DFT relaxation tells the two apart. There Tb is trivalent, with its 4f electrons held in the core, so their levels are left out of the gap.", "check_against_measurements": "This method missed its check: for six elements, differences between mean shifts were 0.32 V off, where 0.25 was allowed and predicting no change gives 0.44. That supports a large change's direction, and not its size. The other quantities are unchecked. No measured shift was compared for Tb. No measured shift was compared for Zr.", "limits": "There is no silicon channel, gate metal or fixed charge, and the layer was put at the interface by hand. The potentials have no explicit long-range electrostatics. PET-MAD's energies favour large dipoles more than r²SCAN's do, so it probably exaggerates differences between layers. The slab's free faces can set its gap. The melt's height is fixed by an assumed volume for each oxide, which the added thickness mostly repeats.", "note": "This is one small glass. Its step scatters from glass to glass by 0.6 to 1.2 V, depending on the layer, so only the mean of many is a prediction. A state's shares are as our DFT code divides it among the atoms, and another division would give other shares.", "caution": "Some of these results are doubtful; see the notes after them.", "zero_of_the_shifts": "The blank only adds HfO₂ to HfO₂, which should shift nothing, yet its vacuum step lies 0.26 ± 0.05 V from that of the stack with no layer, for an unknown cause. So the zero of these shifts is unsure by about that much, and those from the blank were mostly more negative than the measured ones.", "threshold_shift_of_all_cells_V": {"mean": -0.348, "standard_error": 0.06, "cells": 125, "mean_from_the_stack_with_no_layer": -0.085}, "r2SCAN": {"vacuum_step_hafnia_less_silica_eV": -1.923, "slab_gap_eV": 4.001, "highest_filled_state_shares": {"Si": 0.0, "O": 0.95, "Hf": 0.03, "Tb": 0.02, "Zr": 0.0}, "lowest_empty_state_shares": {"Si": 0.0, "O": 0.4, "Hf": 0.6, "Tb": 0.0, "Zr": 0.0}, "threshold_shift_V": 0.397, "largest_force_left_eV_per_angstrom": 0.083, "dopants": {"Tb": {"effective_coordination_number": 5.54, "oxygen_bond_angstrom": 2.278, "share_of_its_oxygens_on_Si": 0.33, "share_of_its_oxygens_on_Hf": 0.61}, "Zr": {"effective_coordination_number": 5.3, "oxygen_bond_angstrom": 2.086, "share_of_its_oxygens_on_Si": 0.37, "share_of_its_oxygens_on_Hf": 0.58}}, "Si_O_Si_bridges": 42, "oxygens_on_one_Si": 12, "O_O_bonds": 0}, "structure_from_the_learned_potentials": {"cell_angstrom": [10.5, 10.5, 30.0], "elements": "Si Si O O Si O Si O Si Si O O O O O O Si O O Si O O Si O O O O O Si O O O O Si O O Si Si O O Si O Si Si O O Si Si O O O O O O Si O O O O O O O Si O O Si O Si Si O O Si O O O Hf Hf O Hf Hf O Hf Hf O O O O O O Hf O O O O O O O O O Hf Hf O O O Hf Hf O O O Hf O O O O Hf O Hf O O Hf Hf O Hf Hf Hf Hf O O O O O Hf O Hf O O O O O Hf O O O Hf O O Tb Tb Tb O O O O O O O Zr Zr Zr O O Tb Zr O O O", "tags": "1010111100011110001000011011000000011001111000111010100111000110000100011122122211121221221112212221211211121222212111221211212111222211212111221111111111111111111111", "positions_angstrom": [[10.439, 4.145, 14.709], [3.743, 7.962, 6.518], [9.962, 10.063, 15.976], [6.683, 7.696, 8.413], [10.106, 9.207, 14.572], [1.218, 7.742, 9.895], [7.229, 0.984, 13.424], [2.694, 5.592, 9.553], [7.82, 4.75, 7.571], [2.595, 2.684, 7.847], [5.491, 1.182, 6.684], [3.519, 9.916, 12.909], [9.405, 4.403, 13.461], [5.618, 0.969, 13.133], [4.751, 6.164, 12.903], [7.615, 5.301, 9.089], [2.109, 6.927, 8.827], [10.08, 1.79, 8.684], [6.169, 6.624, 10.851], [6.416, 6.373, 9.297], [4.412, 10.348, 8.646], [3.906, 3.559, 8.167], [4.159, 0.345, 7.11], [7.672, 2.497, 13.581], [7.382, 4.635, 15.032], [9.396, 4.462, 7.408], [4.156, 1.271, 10.952], [5.618, 9.918, 10.971], [6.806, 7.455, 6.801], [1.114, 6.364, 7.695], [6.284, 1.548, 9.181], [2.072, 2.208, 9.284], [2.573, 7.153, 5.666], [4.028, 4.717, 9.288], [5.128, 5.672, 8.635], [8.113, 0.431, 12.169], [0.074, 8.856, 9.599], [6.64, 1.864, 7.615], [7.368, 5.939, 6.546], [2.011, 0.675, 15.276], [4.536, 6.179, 14.502], [1.449, 4.002, 14.303], [9.677, 0.071, 11.89], [9.496, 8.738, 6.873], [3.752, 9.564, 6.218], [1.523, 3.654, 7.174], [4.66, 0.179, 12.097], [0.765, 1.249, 9.647], [4.676, 4.418, 10.795], [0.493, 5.216, 5.478], [9.717, 9.258, 10.912], [6.892, 3.44, 7.338], [10.013, 2.755, 15.617], [9.544, 8.254, 8.434], [1.056, 6.641, 6.103], [7.318, 0.306, 14.881], [0.973, 10.183, 9.222], [0.13, 1.216, 11.158], [3.296, 7.754, 8.082], [2.926, 1.389, 6.957], [8.011, 1.134, 7.218], [4.247, 4.633, 14.909], [7.806, 4.068, 13.581], [10.473, 7.84, 5.921], [5.292, 7.533, 6.185], [9.605, 1.288, 7.19], [10.063, 10.273, 6.808], [5.18, 0.559, 9.858], [0.107, 3.94, 6.47], [7.954, 8.522, 6.331], [10.096, 2.412, 6.081], [5.586, 5.404, 11.758], [0.752, 2.394, 20.77], [0.329, 9.294, 20.73], [1.97, 4.02, 22.705], [8.69, 0.519, 24.087], [1.74, 2.714, 18.92], [4.688, 7.525, 22.512], [3.443, 0.521, 24.096], [6.104, 2.271, 22.986], [5.548, 5.749, 20.839], [2.048, 8.97, 19.037], [9.79, 4.082, 20.47], [9.94, 4.023, 22.501], [1.289, 0.393, 18.664], [9.939, 0.522, 22.505], [4.739, 2.274, 24.463], [3.441, 1.984, 19.895], [4.689, 0.525, 22.509], [0.856, 5.771, 22.987], [2.839, 7.073, 19.703], [1.037, 8.469, 14.61], [0.288, 4.396, 18.604], [9.938, 7.522, 22.502], [1.969, 7.523, 22.706], [5.963, 9.3, 20.824], [9.987, 2.274, 24.461], [7.547, 9.272, 24.51], [7.546, 5.767, 24.516], [6.934, 9.176, 18.919], [6.104, 9.271, 22.989], [4.952, 2.217, 16.064], [7.476, 2.486, 17.232], [2.296, 2.271, 24.522], [9.958, 7.359, 20.384], [10.075, 0.702, 20.189], [4.07, 5.943, 17.29], [2.297, 9.272, 24.521], [0.529, 7.591, 18.722], [3.441, 7.521, 24.098], [7.218, 0.521, 22.695], [4.689, 4.029, 22.511], [1.969, 0.521, 22.708], [8.24, 3.964, 19.182], [0.856, 2.271, 22.99], [5.849, 2.177, 20.821], [4.607, 7.876, 16.965], [5.783, 3.994, 18.881], [9.988, 9.267, 24.461], [8.693, 7.518, 24.088], [7.307, 2.09, 19.277], [7.546, 2.269, 24.51], [4.521, 0.339, 20.292], [4.492, 7.694, 20.421], [0.855, 9.27, 22.99], [7.13, 5.79, 19.382], [7.219, 4.021, 22.696], [7.665, 5.538, 17.432], [4.298, 9.248, 18.769], [3.157, 9.444, 20.832], [7.216, 7.519, 22.703], [3.441, 4.021, 24.097], [9.988, 5.768, 24.458], [8.692, 4.019, 24.086], [0.585, 5.73, 20.912], [2.035, 2.703, 16.983], [4.738, 5.772, 24.473], [4.482, 9.787, 15.859], [2.296, 5.772, 24.517], [4.494, 3.823, 20.349], [8.576, 5.756, 20.784], [2.57, 8.27, 17.198], [4.74, 9.274, 24.467], [6.102, 5.769, 22.994], [10.002, 5.246, 15.89], [5.93, 0.648, 18.614], [1.992, 5.984, 17.98], [5.706, 4.297, 16.593], [8.023, 6.754, 15.615], [5.819, 6.706, 15.439], [5.78, 7.308, 18.832], [8.909, 8.181, 14.397], [2.852, 4.356, 19.367], [6.867, 4.657, 12.407], [10.064, 2.046, 18.285], [3.55, 7.39, 14.914], [9.1, 3.83, 17.245], [2.802, 9.322, 14.692], [0.478, 1.109, 16.569], [8.362, 0.116, 19.289], [8.74, 2.181, 20.742], [3.033, 2.727, 15.032], [5.992, 0.538, 16.348], [10.273, 10.299, 13.353], [6.653, 8.957, 16.993], [8.247, 7.719, 19.331]]}, "structure_after_r2SCAN": {"cell_angstrom": [10.5, 10.5, 30.0], "elements": "Si Si O O Si O Si O Si Si O O O O O O Si O O Si O O Si O O O O O Si O O O O Si O O Si Si O O Si O Si Si O O Si Si O O O O O O Si O O O O O O O Si O O Si O Si Si O O Si O O O Hf Hf O Hf Hf O Hf Hf O O O O O O Hf O O O O O O O O O Hf Hf O O O Hf Hf O O O Hf O O O O Hf O Hf O O Hf Hf O Hf Hf Hf Hf O O O O O Hf O Hf O O O O O Hf O O O Hf O O Tb Tb Tb O O O O O O O Zr Zr Zr O O Tb Zr O O O", "tags": "1010111100011110001000011011000000011001111000111010100111000110000100011122122211121221221112212221211211121222212111221211212111222211212111221111111111111111111111", "positions_angstrom": [[10.622, 4.004, 14.647], [3.743, 7.962, 6.518], [10.187, 10.025, 15.991], [6.683, 7.696, 8.413], [10.311, 9.181, 14.572], [1.238, 7.741, 9.898], [7.346, 0.906, 13.439], [2.698, 5.59, 9.552], [7.82, 4.75, 7.571], [2.595, 2.684, 7.847], [5.491, 1.182, 6.684], [3.679, 9.731, 12.913], [9.567, 4.23, 13.403], [5.736, 0.793, 13.17], [4.908, 6.053, 12.952], [7.615, 5.301, 9.089], [2.109, 6.927, 8.827], [10.08, 1.79, 8.684], [6.195, 6.618, 10.856], [6.416, 6.373, 9.297], [4.412, 10.348, 8.646], [3.906, 3.559, 8.167], [4.159, 0.345, 7.11], [7.697, 2.448, 13.497], [7.519, 4.614, 14.916], [9.396, 4.462, 7.408], [4.223, 1.184, 11.015], [5.718, 9.86, 10.913], [6.806, 7.455, 6.801], [1.114, 6.364, 7.695], [6.284, 1.548, 9.181], [2.072, 2.208, 9.284], [2.573, 7.153, 5.666], [4.028, 4.717, 9.288], [5.128, 5.672, 8.635], [8.23, 0.323, 12.216], [0.094, 8.844, 9.589], [6.64, 1.864, 7.615], [7.368, 5.939, 6.546], [2.264, 0.587, 15.313], [4.746, 6.109, 14.551], [1.636, 3.851, 14.243], [9.795, 0.016, 11.915], [9.496, 8.738, 6.873], [3.752, 9.564, 6.218], [1.523, 3.654, 7.174], [4.78, 0.049, 12.096], [0.772, 1.239, 9.634], [4.715, 4.404, 10.786], [0.493, 5.216, 5.478], [9.791, 9.213, 10.937], [6.892, 3.44, 7.338], [10.239, 2.65, 15.62], [9.544, 8.254, 8.434], [1.056, 6.641, 6.103], [7.528, 0.302, 14.915], [0.973, 10.177, 9.191], [0.178, 1.19, 11.156], [3.296, 7.754, 8.082], [2.926, 1.389, 6.957], [8.011, 1.134, 7.218], [4.455, 4.576, 14.994], [7.942, 4.004, 13.484], [10.473, 7.84, 5.921], [5.292, 7.533, 6.185], [9.605, 1.288, 7.19], [10.063, 10.273, 6.808], [5.213, 0.526, 9.857], [0.107, 3.94, 6.47], [7.954, 8.522, 6.331], [10.096, 2.412, 6.081], [5.686, 5.348, 11.735], [1.113, 2.362, 20.78], [0.697, 9.256, 20.761], [2.339, 3.988, 22.728], [9.059, 0.487, 24.109], [2.095, 2.651, 18.923], [5.057, 7.493, 22.534], [3.812, 0.49, 24.119], [6.473, 2.239, 23.009], [5.914, 5.712, 20.859], [2.388, 8.936, 19.09], [10.148, 4.055, 20.487], [10.31, 3.992, 22.523], [1.625, 0.354, 18.695], [10.309, 0.49, 22.527], [5.108, 2.243, 24.485], [3.81, 1.933, 19.877], [5.058, 0.493, 22.531], [1.226, 5.74, 23.009], [3.185, 7.046, 19.758], [1.231, 8.418, 14.636], [0.621, 4.352, 18.612], [10.307, 7.491, 22.524], [2.338, 7.491, 22.729], [6.334, 9.265, 20.843], [10.356, 2.242, 24.483], [7.916, 9.24, 24.533], [7.916, 5.735, 24.538], [7.297, 9.135, 18.933], [6.473, 9.24, 23.011], [5.209, 2.16, 16.122], [7.805, 2.477, 17.268], [2.666, 2.24, 24.544], [10.299, 7.327, 20.41], [10.42, 0.667, 20.216], [4.432, 5.907, 17.356], [2.667, 9.24, 24.544], [0.871, 7.555, 18.758], [3.811, 7.49, 24.121], [7.588, 0.489, 22.718], [5.058, 3.997, 22.534], [2.338, 0.49, 22.731], [8.585, 3.935, 19.218], [1.225, 2.239, 23.013], [6.208, 2.145, 20.85], [4.933, 7.837, 16.996], [6.127, 3.953, 18.915], [10.357, 9.236, 24.484], [9.062, 7.486, 24.11], [7.659, 2.055, 19.3], [7.915, 2.237, 24.532], [4.884, 0.304, 20.323], [4.846, 7.665, 20.45], [1.224, 9.239, 23.012], [7.477, 5.755, 19.386], [7.588, 3.99, 22.719], [7.978, 5.472, 17.42], [4.629, 9.217, 18.806], [3.521, 9.412, 20.874], [7.585, 7.487, 22.725], [3.811, 3.989, 24.12], [10.357, 5.737, 24.48], [9.061, 3.987, 24.108], [0.942, 5.703, 20.927], [2.303, 2.661, 16.972], [5.108, 5.74, 24.495], [4.74, 9.711, 15.872], [2.665, 5.74, 24.54], [4.847, 3.78, 20.369], [8.923, 5.725, 20.801], [2.893, 8.227, 17.25], [5.11, 9.242, 24.49], [6.471, 5.737, 23.016], [10.192, 5.134, 15.8], [6.275, 0.606, 18.646], [2.337, 5.943, 18.038], [5.996, 4.229, 16.618], [8.28, 6.657, 15.542], [6.05, 6.687, 15.426], [6.13, 7.285, 18.86], [9.103, 8.176, 14.354], [3.198, 4.292, 19.392], [7.024, 4.608, 12.291], [10.388, 1.995, 18.309], [3.738, 7.289, 14.978], [9.43, 3.786, 17.282], [3.017, 9.214, 14.74], [0.741, 1.043, 16.585], [8.714, 0.076, 19.33], [9.098, 2.153, 20.763], [3.285, 2.649, 15.004], [6.219, 0.47, 16.389], [10.471, 10.275, 13.352], [6.936, 8.93, 17.02], [8.6, 7.671, 19.334]]}, "notes_on_the_results": {"known_limit": "Where our DFT code holds a lanthanide's 4f shell in the core, it uses pslibrary's PAW files with an added f projector. That projector was set by agreement with VASP, so a repeat in VASP isn't wholly independent. "}, "run_times": ["melt and quench of 2 cells with the learned potential PET-MAD, 64 runs (166 atoms): 2,493 to 5,575 s each on 4 vCPUs (AMD EPYC, Intel Xeon).", "r²SCAN relaxation in our DFT code, 127 runs (166 atoms): 112 to 939 s each on 16 vCPUs (AMD EPYC, Intel Xeon).", "HSE06 single point in our DFT code, 4 runs (166 atoms): 434 to 899 s each on 16 vCPUs (AMD EPYC, Intel Xeon)."]}